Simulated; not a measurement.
{"formula": "Fr2KPbF6", "space_group": "Fm-3m", "property": "relaxed structure and formation energy", "method": {"name": "r²SCAN", "program": "dft", "known_error": "On oxides and halides in our tests, it missed measured formation enthalpies by 0.07 eV per atom and volumes by 1% on average."}, "notes": ["A learned potential took the relaxation's first steps, and DFT finished it. No distortion of lower symmetry was looked for, except any that an order of spins or orbitals brings, so the crystal may be unstable against one.", "The values with spin–orbit coupling rest on a further run, with no atom moved and the spins started along c. All the others leave it out. In our tests on four compounds of Pb, formation energies lay 0.12 eV per atom below measured enthalpies on average without the coupling, and 0.03 below with it.", "The hull is built from a list of measured and predicted phases of these elements, in the same method. Most of those were relaxed by a learned potential and then loosely by DFT, which in a few left the potential's cell as it was.", "The formation energy is relative to bcc Fr (a calculated form, as the solid has never been made), bcc K, fcc Pb and F₂ molecules.", "Our list of phases has no other structure of this formula, so none was compared.", "Nearly all the compounds of Fr from which the hull is built are copies of like elements' compounds, so a missing competing phase is likelier than usual.", "Francium has no stable isotope, so this crystal is radioactive.", "Its gap is called direct or indirect in the zone of the magnetic cell, which is twice as large as the crystal's primitive cell and folds its bands.", "r²SCAN can choose the wrong magnetic order, or give one to a crystal that really has none."], "caution": "Some of these results are doubtful; see the notes after them.", "structure": {"cell": {"a": 9.593}, "sites": [["Fr", "8c", 0.25, 0.25, 0.25], ["K", "4a", 0, 0, 0], ["Pb", "4b", 0.5, 0.5, 0.5], ["F", "24e", 0.2665, 0, 0]], "relaxed_in": "r²SCAN", "before_relaxation": {"source": "a guess, made by putting other elements into another crystal's structure, with its cell estimated from like compounds, by learned potentials and a fit to DFT's volumes", "space_group": "Fm-3m", "cell": {"a": 9.666}, "sites": [["Fr", "8c", 0.25, 0.25, 0.25], ["K", "4a", 0, 0, 0], ["Pb", "4b", 0.5, 0.5, 0.5], ["F", "24e", 0.2653, 0, 0]]}}, "values": {"formation_energy_eV_per_atom": -2.693, "energy_above_hull_meV_per_atom": 16, "band_gap_eV": 0.53, "gap_is_direct": false, "least_direct_gap_eV": 0.67, "density_g_per_cm3": 6.07, "volume_Å3_per_atom": 22.07, "magnetic_order": "antiferromagnetic", "kind_of_order_is_decided_in_this_method": false, "net_moment_μB_per_formula_unit": 0.0, "formation_energy_with_spin_orbit_eV_per_atom": -2.66, "band_gap_with_spin_orbit_eV": 0.53, "dimensions_of_bonding": 3, "is_polar": false, "nearest_neighbours_Å": {"Pb–F": 2.24, "K–F": 2.56, "Fr–F": 3.4}, "neighbours": {"Fr": "12 F at 3.40 Å [FrF₁₂ cuboctahedron]", "K": "6 F at 2.56 Å [KF₆ octahedron]", "Pb": "6 F at 2.24 Å [PbF₆ octahedron]", "F": "1 Pb at 2.24 Å, 1 K at 2.56 Å and 4 Fr at 3.40 Å"}, "lowest_mixture_of_other_formulas": [{"formula": "Fr2PbF6", "space_group": "P-3m1", "share_of_atoms": 0.45, "formation_energy_eV_per_atom": -2.618, "structure_is_by_analogy": true}, {"formula": "FrPbF3", "space_group": "R3c", "share_of_atoms": 0.25, "formation_energy_eV_per_atom": -2.677, "structure_is_by_analogy": true}, {"formula": "KF", "space_group": "Fm-3m", "share_of_atoms": 0.2, "formation_energy_eV_per_atom": -2.929, "structure_is_from": "the Materials Project"}, {"formula": "FrF", "space_group": "Fm-3m", "share_of_atoms": 0.1, "formation_energy_eV_per_atom": -2.761, "structure_is_by_analogy": true}], "energy_above_that_mixture_meV_per_atom": 16}, "notes_on_the_results": {"notes": ["The relaxed crystal is itself among the listed phases, one built by analogy with a form of Cs₂KPbF₆.", "The magnetic order is undecided, since the lowest states are too close to rank with confidence.", "The gap depends on the order: in r²SCAN and on the same k-points, another state, with a net moment of 1.0 μB per formula unit, has a gap that is 0.30 eV narrower.", "Spin–orbit coupling changes the gap by at most a third, and on average narrows the direct gaps by under a third of the least one, so the bands are taken not to be inverted by it.", "Where a spin is spread over several atoms, as here, the gap in r²SCAN was typically about half of HSE06's in our tests.", "By the formula's charges, its Pb has a partly filled s shell, so in the real crystal those ions may split into two valences, and have no moments. In our tests the lowest forms of BaBiO₃, SrBiO₃ and BiO₂ had two Bi sites and no moments."]}, "run_times": {"relaxation_and_ground_state": ["The learned potential PET-MAD, first guess at the structure, which DFT may not use (10 atoms): 12 s on 4 vCPUs (AMD EPYC).", "r²SCAN single point, 7 runs: from 8 s (10 atoms, 5×5×5 k-mesh, light settings) to 44 s (10 atoms, 6×6×6 k-mesh, spin-polarised) on 4 vCPUs (Intel Xeon), summing to 3.1 min.", "r²SCAN single point, 2 runs (20 atoms, spin-polarised): 18 s (64 k-points, light settings) and 25 s (108 k-points) on 16 vCPUs (Intel Xeon).", "r²SCAN relaxation (10 atoms, 5×5×5 k-mesh, spin-polarised, 4 steps): 84 s on 4 vCPUs (Intel Xeon).", "r²SCAN single point with band energies, 3 runs (20 atoms, spin-polarised): from 25 s (32 k-points, bands at 9 k-points) to 67 s (108 k-points, bands at 37 k-points) on 16 vCPUs (Intel Xeon), summing to 2.1 min.", "r²SCAN+SOC single point with band energies, 2 runs (20 atoms, 32 k-points): 5.2 min (bands at 9 k-points) and 71 min (with a search for the band edges over many further k-points) on 16 vCPUs (Intel Xeon).", "Together these used 21 vCPU-hours."]}}